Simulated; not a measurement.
{"film": "amorphous Ga–Zn oxide (Ga:Zn = 1:1)", "defect": "an oxygen vacancy", "method": "Plane-wave PAW DFT in VASP 6.6.1, with the potentials In_d, Ga_d_GW, Zn, O and H, at 450 eV, in a periodic amorphous cell of about 72 metal atoms, made self-consistent at the one k-point (¼, ¼, ¼). Each run begins with a rough one in PBEsol, which in a charged cell gives a BRMIX warning, as it starts from neutral atoms. Every run is a single point at a structure that r²SCAN relaxed in our DFT code, in a cell that a learned potential had quenched. A defect's structure is a minimum from a search about one site. It needn't be the lowest there, nor its charge the stable one. The cell has one defect for about 100 O, and a uniform background cancels any charge. Its O are matched to the perfect film's by the least movement, which also names any vacant site, and a distance from the defect is from the nearest of that site and its H. The O K edge is the absorption of X-rays by one O's 1s electron, in the dipole approximation, as the mean of three polarisations. The cell is made self-consistent, without spin, with a whole 1s electron or half of one taken from that O and from the cell, in the meta-GGA r²SCAN or LAK. With that density held, the empty levels are found at four special k-points. A line's energy is its level, plus the cost in total energy of the whole hole in the same functional, plus one constant for each method, which puts crystalline ZnO's highest peak at 537.6 eV, the median of seven published spectra, which span 1.1 eV. Lines are Gaussians, 1 eV wide at half height, and there are no vibrations or excitations of a second electron. Everything is for 528 to 548 eV. The edge is where the cross-section first reaches 0.25 Mb, the mean energy is weighted by it, and a peak is a maximum that stands out by 3% of the highest. An initial-state shift is the depth of r²SCAN's 1s level with no hole, less the mean in the perfect cell. For that, the levels of the half of the atoms that lie furthest from the defect are aligned with the perfect cell's. The O is the hydroxyl's, or at a vacancy the one within 4 Å whose level the vacancy changes most, up or down. It's compared with the O at the same site of the perfect film. A film's spectrum would be the mean over all its O. In, Ga and Zn count as bonded to O within 2.65, 2.35 and 2.5 Å, and to H within 2.45, 2.2 and 2.25, and H to O within 1.3.", "film's_making": "The film is modelled by 8 cubic, periodic and stoichiometric cells of 162 atoms, with no surface and no hydrogen of their own. A learned potential cooled each from a melt, at 10 K/ps from 1,900 to 700 K, at no pressure. r²SCAN relaxed the cells to zero pressure, though a cube keeps a shear stress of about 1 GPa, and aged them: it put a vacancy (neutral, and +2) or a proton at each O, or a hydride beside each metal atom, relaxed, undid that and relaxed again, and kept any form that was over 0.04 eV lower with no O–O or metal–metal bond. A wider search can still find lower ones. A sputtered or ALD film isn't made so, and its structure may differ.", "known_errors": "At three sites in r²SCAN with a whole hole, a 3×3×3 mesh in place of the four k-points changed the cross-section by 1% on average, and moved the edge and peaks by at most 0.1 eV, though a faint peak can come or go. No larger cell was tried, and no second code has repeated a spectrum.", "lab_check": "Six measured peaks of crystalline β-Ga₂O₃, In₂O₃ and Mg(OH)₂ were compared with our nearest ones. On the scale that we had fixed beforehand, from the highest peaks of ZnO and MgO, r²SCAN's with a whole hole were 1.0 eV off on average, or 30% of the peaks' spacing, which misses our bar of 15%. That matched different peaks of MgO, so after seeing the spectra we set the scale here on ZnO alone. On it the miss is 0.5 eV (15%) with a whole hole in either functional, which is no fresh test. Half a hole does as well on the oxides, but gives no separate first peak in the hydroxide. The heights weren't checked, and we found no measured spectrum of a film like these or of a defect.", "series": "O K edges: oxygen vacancies in amorphous Ga–Zn oxide (Ga:Zn = 1:1)", "cell": {"name": "cell 1, site 138", "atoms_with_no_defect": "Ga36 Zn36 O90", "side_Å": 12.61, "film's_density_g/cm³": 5.17}, "charge": "0", "metals_about_the_vacant_site_in_the_perfect_film": "Ga2Zn2", "atoms_within_4_Å_of_the_defect_or_described_below,_by_their_numbers_in_this_cell,_xyz_in_Å": "the vacant site: 0.00 0.00 0.00; Zn 63: -0.95 -0.83 -1.21; Ga 23: 0.47 1.31 -1.10; Ga 13: -1.48 0.53 0.96; O 123: 1.87 1.76 0.06; Zn 65: 0.53 -1.26 2.26; O 117: -2.73 0.06 -0.26; O 136: -1.24 -0.54 2.46; O 74: -1.30 -2.61 -0.51; Zn 39: 2.97 0.16 0.71; O 100: -1.42 2.22 1.59; O 87: -0.71 2.63 -1.52; O 99: 2.09 -0.17 2.49; O 126: 1.06 1.07 -2.90; O 114: -1.23 -0.56 -3.20; O 135: 1.04 -2.96 1.55; O 98: 3.40 -0.47 -1.28; Zn 70: -1.73 3.38 -0.06", "O": "atom 136", "is": "the most changed O within 4 Å", "neighbours_(and_how_many_O_each_metal_has)": "Ga at 1.85 Å (3 O), Ga at 1.88 Å (4 O), Zn at 1.92 Å (3 O)", "from_the_defect_Å": 2.8, "in_the_perfect_film": "Ga at 1.84 Å (4 O), Ga at 1.85 Å (4 O), Zn at 1.98 Å (4 O)", "moved_from_there_Å": 0.04, "initial-state_shift_in_r²SCAN_eV": 0.73, "of_which_the_change_from_the_perfect_film_eV": 0.35, "absorption_in_the_perfect_film": {"cross-section_in_Mb_at_every_0.5_eV_from_528_eV": {"r²SCAN, whole hole": "0.00 0.00 0.00 0.00 0.00 0.00 0.00 0.01 0.04 0.13 0.36 0.71 1.03 1.18 1.24 1.10 0.87 0.85 0.90 0.82 0.74 0.73 0.71 0.62 0.51 0.44 0.44 0.44 0.43 0.41 0.37 0.34 0.34 0.36 0.40 0.44 0.45 0.40 0.36 0.34 0.35", "r²SCAN, half a hole": "0.00 0.00 0.00 0.00 0.00 0.00 0.00 0.02 0.06 0.15 0.30 0.50 0.68 0.90 1.14 1.18 1.08 1.06 1.04 0.98 0.96 1.00 0.98 0.82 0.65 0.61 0.62 0.60 0.55 0.49 0.44 0.42 0.42 0.46 0.51 0.55 0.51 0.44 0.40 0.40 0.43", "LAK, whole hole": "0.00 0.00 0.00 0.00 0.00 0.00 0.00 0.01 0.05 0.18 0.44 0.80 1.07 1.20 1.19 0.98 0.80 0.81 0.85 0.78 0.72 0.71 0.66 0.58 0.48 0.43 0.44 0.43 0.41 0.39 0.35 0.33 0.33 0.35 0.39 0.44 0.45 0.39 0.34 0.33 0.36"}, "peaks_in_eV_(and_Mb)": {"r²SCAN, whole hole": "534.9 (1.24), 537.0 (0.90), 545.9 (0.45)", "r²SCAN, half a hole": "535.3 (1.20), 538.7 (1.01), 545.6 (0.55)", "LAK, whole hole": "534.7 (1.22), 536.9 (0.85), 545.8 (0.45)"}, "edge_eV": {"r²SCAN, whole hole": 532.79, "r²SCAN, half a hole": 532.85, "LAK, whole hole": 532.66}, "mean_energy_eV": {"r²SCAN, whole hole": 538.81, "r²SCAN, half a hole": 539.26, "LAK, whole hole": 538.73}}, "absorption_with_the_defect": {"cross-section_in_Mb_at_every_0.5_eV_from_528_eV": {"r²SCAN, whole hole": "0.00 0.00 0.00 0.00 0.00 0.00 0.00 0.01 0.08 0.29 0.71 1.09 1.02 0.85 0.85 0.82 0.74 0.74 0.83 0.84 0.74 0.69 0.69 0.64 0.54 0.47 0.47 0.49 0.49 0.43 0.36 0.33 0.34 0.37 0.40 0.42 0.46 0.46 0.42 0.38 0.36", "r²SCAN, half a hole": "0.00 0.00 0.00 0.00 0.00 0.00 0.00 0.03 0.13 0.36 0.65 0.82 0.82 0.90 0.98 0.91 0.83 0.86 0.94 0.96 0.92 0.93 0.92 0.79 0.66 0.61 0.64 0.66 0.59 0.48 0.42 0.41 0.43 0.45 0.47 0.53 0.55 0.50 0.45 0.41 0.43", "LAK, whole hole": "0.00 0.00 0.00 0.00 0.00 0.00 0.00 0.02 0.10 0.35 0.83 1.13 0.98 0.82 0.82 0.77 0.68 0.71 0.80 0.78 0.71 0.68 0.66 0.59 0.51 0.46 0.46 0.47 0.47 0.41 0.35 0.32 0.33 0.36 0.39 0.41 0.45 0.45 0.41 0.36 0.36"}, "peaks_in_eV_(and_Mb)": {"r²SCAN, whole hole": "533.6 (1.12), 537.2 (0.85), 541.7 (0.50), 546.2 (0.46)", "r²SCAN, half a hole": "535.0 (0.98), 537.3 (0.96), 541.4 (0.66), 545.8 (0.55)", "LAK, whole hole": "533.5 (1.13), 537.1 (0.80), 546.3 (0.46)"}, "edge_eV": {"r²SCAN, whole hole": 532.43, "r²SCAN, half a hole": 532.29, "LAK, whole hole": 532.35}, "mean_energy_eV": {"r²SCAN, whole hole": 538.86, "r²SCAN, half a hole": 539.15, "LAK, whole hole": 538.79}}, "change_from_the_perfect_film_eV": {"edge": {"r²SCAN, whole hole": -0.36, "r²SCAN, half a hole": -0.55, "LAK, whole hole": -0.31}, "mean energy": {"r²SCAN, whole hole": 0.05, "r²SCAN, half a hole": -0.11, "LAK, whole hole": 0.05}}, "run_times": ["r²SCAN ground state, with core levels and field gradients, in VASP, 2 runs (161 to 162 atoms): 424 to 800 s each on 16 vCPUs (AMD EPYC).", "r²SCAN single point with a core hole, and its absorption at that density, in VASP, 2 runs (161 to 162 atoms): 1,587 to 1,839 s each on 16 vCPUs (AMD EPYC).", "r²SCAN single point with half a core hole, and its absorption at that density, in VASP, 2 runs (161 to 162 atoms): 1,048 to 1,563 s each on 16 vCPUs (AMD EPYC).", "LAK single point with a core hole, and its absorption at that density, in VASP, 2 runs (161 to 162 atoms): 1,694 to 1,816 s each on 16 vCPUs (Intel Xeon).", "LAK ground state, with core levels and field gradients, in VASP, 2 runs (161 to 162 atoms): 633 to 668 s each on 16 vCPUs (AMD EPYC)."]}